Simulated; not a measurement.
{"series": "Capture at the (+2/+1) level of K_i in α-quartz SiO₂, alone and with a neighbouring defect", "what_changes": "the neighbour", "about": "These values are gathered from the members' own records, and the series may have further members that aren't given here. A pair of members is compared in the methods that have both. The methods disagree on it if two put it in opposite orders, each by more than any stated margin, and it's otherwise too close to tell if one is within that margin. Signs are counted likewise. A percentage is null where the mean size is within the margin. Agreement between methods doesn't show that they're right.", "quantities": [{"quantity": "the level above the valence band, in eV", "methods_and_checks": ["DFT, in supercells of 120 to 224 sites, with the screened hybrid HSE06, r²SCAN with 1/ε∞ of exact exchange (DD-r²SCAN), the middle-range hybrid HISS and plain r²SCAN. Each has its own band edges and its own curves, along the line between the two charges' minima. A small v is a vacancy. HSE06's levels passed their lab check, missing 55 measured ones, mostly in Si, Ge and GaN, by 0.13 eV on average (10% of the gap), while HISS's and r²SCAN's failed it. HSE06's differences within a host missed by 0.14 eV, nearly their own mean size, its only three in oxides were about 0.4 eV too shallow, and no gate oxide or silicon nitride was checked."], "members": [{"member": "C_O–K_i", "note": "Its own record has further notes. In C_O–K_i(+2), C has left its site.", "HSE06": 1.76, "DD-r²SCAN": 3.01, "HISS": 2.24, "r²SCAN": 0.8}, {"member": "S_O–K_i", "note": "Its own record has further notes. It's outside the gap in r²SCAN. The search for starts, in HSE06 or r²SCAN, met a state well under its own lowest S_O–K_i(+2), at this charge or another, in which the host had rearranged further or another defect had formed. That state wasn't taken as a start.", "HSE06": 0.57, "DD-r²SCAN": 2.19, "HISS": 1.19, "r²SCAN": -0.18}], "agreement": {"margin": 0.03, "all methods": {"on_each_member's_sign": {"agree": 1, "disagree": 1}, "on_each_pair's_order": {"agree": 1, "disagree": 0}}, "DD-r²SCAN against HSE06": {"on_each_member's_sign": {"agree": 2, "disagree": 0}, "on_each_pair's_order": {"agree": 1, "disagree": 0}, "mean_difference": 1.44, "mean_absolute_difference_as_percent_of_the_mean_size": 123.2, "mean_absolute_difference_in_changes_between_members_as_percent_of_their_mean_size": 31.1}, "HISS against HSE06": {"on_each_member's_sign": {"agree": 2, "disagree": 0}, "on_each_pair's_order": {"agree": 1, "disagree": 0}, "mean_difference": 0.55, "mean_absolute_difference_as_percent_of_the_mean_size": 47.2, "mean_absolute_difference_in_changes_between_members_as_percent_of_their_mean_size": 11.8}, "r²SCAN against HSE06": {"on_each_member's_sign": {"agree": 1, "disagree": 1}, "on_each_pair's_order": {"agree": 1, "disagree": 0}, "mean_difference": -0.855, "mean_absolute_difference_as_percent_of_the_mean_size": 73.4, "mean_absolute_difference_in_changes_between_members_as_percent_of_their_mean_size": 17.6}}}, {"quantity": "the mean of the two charges' relaxation energies, in eV", "methods_and_checks": ["DFT, in supercells of 120 to 224 sites, with the screened hybrid HSE06, r²SCAN with 1/ε∞ of exact exchange (DD-r²SCAN), the middle-range hybrid HISS and plain r²SCAN. Each has its own band edges and its own curves, along the line between the two charges' minima. A small v is a vacancy. These missed their lab check: 20 in HSE06, mostly in GaN, were too large by 0.17 eV on average (53% of their mean), as an offset and not a factor, though changes within a host were good to 28%."], "members": [{"member": "C_O–K_i", "note": "Its own record has further notes. In C_O–K_i(+2), C has left its site. In r²SCAN the relaxation energy of C_O–K_i(+2) is from a calculated point that the curves leave out, where the carrier has partly spread.", "HSE06": 3.45, "DD-r²SCAN": 3.79, "HISS": 3.78}, {"member": "S_O–K_i", "note": "Its own record has further notes. In r²SCAN the relaxation energy of S_O–K_i(+2) is from a calculated point that the curves leave out, where the carrier has partly spread.", "HSE06": 1.24, "DD-r²SCAN": 1.3, "HISS": 1.3}]}, {"quantity": "the classical barrier to capturing a hole, in eV, where the level is in the gap and the curves give one under 2.5", "methods_and_checks": ["DFT, in supercells of 120 to 224 sites, with the screened hybrid HSE06, r²SCAN with 1/ε∞ of exact exchange (DD-r²SCAN), the middle-range hybrid HISS and plain r²SCAN. Each has its own band edges and its own curves, along the line between the two charges' minima. A small v is a vacancy. These missed their lab check: half of 16 in HSE06 were 0.12 to 2.3 eV where the measured activation energy is under 0.09, so a high one doesn't show that the real capture is slow."], "members": [{"member": "C_O–K_i", "note": "Its own record has further notes. In C_O–K_i(+2), C has left its site.", "HISS": 0.02}, {"member": "S_O–K_i", "note": "Its own record has further notes.", "HSE06": 0.09, "HISS": 0.0}]}]}